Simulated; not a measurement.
{"material": "TiSe on Si(001)", "family": "metallic compounds on silicon and germanium", "design": {"semiconductor": "Si", "face": "(001)", "contact": "TiSe"}, "name": "TiSe on Si(001)", "semiconductor": "Si", "semiconductor_face": "(001)", "contact": "TiSe", "contact_structure": "relaxed from COD 1538229", "contact_space_group": "Pnma", "spin": "none, so any magnetic order is left out", "terminating_element": null, "segregated_element": null, "method": "Periodic cells of alternating semiconductor and contact, each with two interfaces and its own orientation of the contact, which takes the strain. The learned potential PET-MAD chose each cell's endings and arrangement. Our DFT code then relaxed all but the semiconductor's middle in r²SCAN (PAW, 480 eV). The potential searched cell 1 twice, on slabs with 6 and with 12 Å of the contact, and the first structure was kept unless the second was over 0.02 J/m² lower by that potential. A barrier joins r²SCAN's Fermi level to the bulk's HSE06 band edges through the electrostatic potential in that middle, with spin–orbit coupling in the valence edge. It and the interface energy are means of the cell's two interfaces. The interface energy is against the bulk semiconductor and the strained contact, whose strain energy is the learned potential's, at the chemical potentials given, which are in the middle of any range that is left free, and against the pure element for any added atoms. That with no reservoir has each cell at the potentials that favour it least, of those that the two crystals allow. A relaxation has settled once its forces are under 0.12 eV/Å and the next step promises under 0.03 eV, or once they are under 0.35 eV/Å and two steps have gained under 0.03 eV.", "check_against_measurements": {"summary": "This method failed its comparison with measurements on such contacts. Against published barriers of 12 compound contacts on Si and Ge, half of them sputtered nitrides and most with one reading, it was 0.30 eV off (root mean square). The difference between two contacts was 0.36 eV off, which is worse than the 0.26 eV of predicting none, and had the right sign in only 7 of 18 pairs that differ by 0.2 eV or more. Three of the nitrides, including the worst miss, had an amorphous layer at the interface, which the calculation lacks, but it fails without them too. SiGe and interface energies are unchecked. So these values are this method's, and aren't known to be a real contact's.", "properties": {}}, "notes": ["every interface is clean and at 0 K; the search lets the outer 3 to 4 Å of each crystal mix, which for a reactive metal can take up most or all of the contact, as that may be only 11 Å thick", "the search is short and can miss the lowest arrangement, and the barriers have no image lowering or band bending", "the k-mesh is shifted to leave out the zone's centre, so states at a band's very edge aren't sampled; a negative barrier means that the Fermi level lies in the band, and its size is rough", "VASP supplied the band edges' small steps from the k-mesh to the true extrema, and the spin–orbit shift"], "caution": "Some of these results are doubtful; see the notes after them.", "electron_barrier_eV": 0.58, "hole_barrier_eV": 0.54, "hse06_band_gap_eV": 1.12, "interface_energy_J_per_m2": 1.2, "interface_energy_with_no_reservoir_J_per_m2": 1.54, "values_are": "means over the cells", "cells_without_a_result": 0, "barrier_standard_error_eV": 0.1, "barrier_standard_error_is": "from the 0.14 eV by which such a contact's cells usually scatter", "chemical_potentials_against_the_elements_eV": {"Si": 0.0, "Ti": -1.27, "Se": -1.27}, "cells": [{"contact_face": "(001)", "contact_strains_percent": [6.5, -1.1], "area_angstrom2": 118.4, "formula": "Se40Si144Ti40", "electron_barrier_eV": 0.52, "hole_barrier_eV": 0.6, "interface_energy_J_per_m2": 1.3, "rough_electron_barriers_at_the_semiconductors_upper_and_lower_faces_from_the_field_in_its_middle_eV": [0.45, 0.6], "k_mesh": [4, 2, 1], "largest_force_eV_per_angstrom": 0.119, "relaxation_settled": true, "thickest_mixed_layer_angstrom": 0.0, "contact_atoms": 80, "contact_atoms_over_3.6_angstrom_from_the_semiconductors": 52, "structure_from_the_learned_potential": {"lattice_angstrom": [[7.693, 0.0, 0.0], [0.0, 15.386, 0.0], [2.001, -0.405, 37.595]], "species": ["Se", "Se", "Se", "Se", "Se", "Ti", "Ti", "Ti", "Ti", "Ti", "Ti", "Ti", "Ti", "Ti", "Ti", "Se", "Se", "Se", "Se", "Se", "Se", "Se", "Se", "Se", "Se", "Si", "Si", "Si", "Si", "Si", "Si", "Si", "Si", "Si", "Si", "Si", "Si", "Si", "Si", "Si", "Si", "Si", "Si", "Si", "Si", "Si", "Si", "Si", "Si", "Si", "Si", "Si", "Si", "Si", "Si", "Si", "Si", "Si", "Si", "Si", "Si", "Si", "Si", "Si", "Si", "Si", "Si", "Si", "Si", "Si", "Si", "Si", "Si", "Si", "Si", "Si", "Si", "Si", "Si", "Si", "Si", "Si", "Si", "Si", "Si", "Si", "Si", "Si", "Si", "Si", "Si", "Si", "Si", "Si", "Si", "Si", "Si", "Si", "Si", "Si", "Si", "Si", "Si", "Si", "Si", "Si", "Si", "Si", "Si", "Si", "Si", "Si", "Si", "Si", "Si", "Si", "Si", "Si", "Si", "Si", "Si", "Si", "Si", "Si", "Si", "Si", "Si", "Si", "Si", "Si", "Si", "Si", "Si", "Si", "Si", "Si", "Si", "Si", "Si", "Si", "Si", "Si", "Si", "Si", "Si", "Si", "Si", "Si", "Si", "Si", "Si", "Si", "Si", "Si", "Si", "Si", "Si", "Si", "Si", "Si", "Si", "Si", "Si", "Si", "Si", "Si", "Si", "Si", "Si", "Se", "Se", "Se", "Se", "Se", "Se", "Se", "Se", "Se", "Se", "Ti", "Ti", "Ti", "Ti", "Ti", "Ti", "Ti", "Ti", "Ti", "Ti", "Ti", "Ti", "Ti", "Ti", "Ti", "Ti", "Ti", "Ti", "Ti", "Ti", "Se", "Se", "Se", "Se", "Se", "Se", "Se", "Se", "Se", "Se", "Se", "Se", "Se", "Se", "Se", "Ti", "Ti", "Ti", "Ti", "Ti", "Ti", "Ti", "Ti", "Ti", "Ti"], "cartesian_positions_angstrom": [[5.779, 11.54, -17.396], [2.691, 2.296, -17.332], [1.172, 5.389, -17.328], [4.24, 14.621, -17.277], [7.316, 8.456, -17.267], [5.782, 3.844, -14.722], [1.2, 13.077, -14.727], [5.779, 11.537, -14.774], [2.666, 10.0, -14.723], [2.668, 2.315, -14.692], [1.199, 5.373, -14.69], [4.241, 6.932, -14.539], [7.319, 0.761, -14.541], [7.321, 8.462, -14.551], [4.238, 14.616, -14.564], [6.57, 6.103, -13.8], [4.99, 9.312, -13.797], [1.931, 15.381, -13.669], [0.38, 3.112, -13.635], [3.478, 12.266, -13.679], [4.987, 1.588, -13.798], [6.564, 13.768, -13.804], [1.933, 7.695, -13.664], [0.385, 10.814, -13.679], [3.487, 4.578, -13.632], [7.002, 7.857, -11.593], [4.581, 7.574, -11.582], [6.979, 0.124, -11.585], [4.555, 15.233, -11.589], [6.963, 3.865, -11.257], [3.12, 11.523, -11.234], [4.579, 3.836, -11.256], [0.734, 11.562, -11.237], [7.634, 5.92, -10.306], [3.877, 9.486, -10.295], [7.673, 13.599, -10.293], [3.908, 1.783, -10.308], [7.573, 1.906, -10.154], [7.688, 9.614, -10.157], [3.972, 5.796, -10.153], [3.856, 13.477, -10.159], [1.921, 5.788, -8.968], [1.929, 1.912, -8.967], [1.96, 9.53, -8.866], [5.746, 9.69, -8.843], [5.798, 13.399, -8.845], [1.895, 13.559, -8.864], [5.838, 5.79, -8.755], [5.707, 1.917, -8.759], [1.925, 3.85, -7.582], [1.924, 11.544, -7.552], [1.943, 7.642, -7.483], [1.907, 0.06, -7.481], [5.791, 7.752, -7.469], [5.752, 15.338, -7.471], [5.771, 11.545, -7.431], [5.771, 3.852, -7.425], [3.824, 11.547, -6.126], [3.832, -0.003, -6.119], [3.818, 3.855, -6.133], [3.862, 7.688, -6.12], [0.025, 11.533, -6.126], [-0.013, 0.007, -6.12], [0.032, 3.839, -6.133], [0.019, 7.697, -6.119], [3.846, 13.462, -4.76], [3.846, 1.923, -4.76], [3.846, 5.77, -4.76], [3.846, 9.616, -4.76], [0.0, 13.462, -4.76], [0.0, 1.923, -4.76], [0.0, 5.77, -4.76], [0.0, 9.616, -4.76], [5.77, 9.616, -3.4], [5.77, 13.462, -3.4], [5.77, 1.923, -3.4], [5.77, 5.77, -3.4], [1.923, 9.616, -3.4], [1.923, 13.462, -3.4], [1.923, 1.923, -3.4], [1.923, 5.77, -3.4], [5.77, 11.539, -2.04], [5.77, 15.386, -2.04], [5.77, 3.846, -2.04], [5.77, 7.693, -2.04], [1.923, 11.539, -2.04], [1.923, 15.386, -2.04], [1.923, 3.846, -2.04], [1.923, 7.693, -2.04], [0.0, 7.693, -0.68], [0.0, 11.539, -0.68], [0.0, 0.0, -0.68], [0.0, 3.846, -0.68], [3.846, 7.693, -0.68], [3.846, 11.539, -0.68], [3.846, 0.0, -0.68], [3.846, 3.846, -0.68], [0.0, 9.616, 0.68], [0.0, 13.462, 0.68], [0.0, 1.923, 0.68], [0.0, 5.77, 0.68], [3.846, 9.616, 0.68], [3.846, 13.462, 0.68], [3.846, 1.923, 0.68], [3.846, 5.77, 0.68], [1.923, 5.77, 2.04], [1.923, 9.616, 2.04], [1.923, 13.462, 2.04], [1.923, 1.923, 2.04], [5.77, 5.77, 2.04], [5.77, 9.616, 2.04], [5.77, 13.462, 2.04], [5.77, 1.923, 2.04], [1.923, 7.693, 3.4], [1.923, 11.539, 3.4], [1.923, 15.386, 3.4], [1.923, 3.846, 3.4], [5.77, 7.693, 3.4], [5.77, 11.539, 3.4], [5.77, 15.386, 3.4], [5.77, 3.846, 3.4], [3.846, 3.846, 4.76], [3.846, 7.693, 4.76], [3.846, 11.539, 4.76], [3.846, 0.0, 4.76], [0.0, 3.846, 4.76], [0.0, 7.693, 4.76], [0.0, 11.539, 4.76], [0.0, 0.0, 4.76], [3.835, 5.768, 6.14], [3.874, 9.61, 6.133], [3.839, 13.466, 6.1], [3.89, 1.926, 6.128], [7.684, 5.78, 6.142], [7.656, 9.606, 6.124], [7.685, 13.465, 6.109], [-0.01, 1.921, 6.118], [1.912, 9.59, 7.412], [1.938, 1.922, 7.417], [1.921, 13.525, 7.446], [5.754, 13.41, 7.454], [1.912, 5.714, 7.515], [5.755, 5.83, 7.518], [5.797, 1.92, 7.55], [5.77, 9.596, 7.577], [1.888, 11.544, 8.69], [1.906, 7.691, 8.816], [5.838, 3.925, 8.876], [5.815, 15.282, 8.842], [1.899, 3.743, 8.869], [1.934, 0.075, 8.837], [5.747, 11.55, 8.913], [5.724, 7.692, 9.019], [3.724, 11.517, 10.137], [3.869, 3.857, 10.167], [0.047, 7.598, 10.276], [3.886, 0.009, 10.195], [0.035, 15.334, 10.222], [0.027, 3.8, 10.332], [3.716, 7.793, 10.346], [0.058, 11.651, 10.159], [3.047, 13.455, 11.204], [3.044, 5.748, 11.29], [4.692, 1.938, 11.25], [0.687, 5.724, 11.625], [2.965, 9.762, 11.519], [7.062, 1.801, 11.516], [0.699, 13.482, 11.554], [0.623, 9.662, 11.195], [3.248, 12.7, 13.654], [4.812, 9.563, 13.777], [1.668, 0.435, 13.701], [6.201, 6.52, 13.812], [0.082, 3.48, 13.902], [3.216, 5.005, 13.775], [4.636, 1.96, 13.757], [6.172, 14.236, 13.655], [1.68, 8.044, 13.82], [0.112, 11.053, 13.712], [7.068, 8.787, 14.774], [0.835, 13.447, 14.472], [7.002, 1.147, 14.575], [0.851, 5.771, 14.661], [2.482, 10.379, 14.606], [5.516, 11.895, 14.689], [2.388, 2.714, 14.794], [3.931, -0.374, 14.724], [5.469, 4.226, 14.812], [3.962, 7.302, 14.811], [4.742, 9.616, 16.401], [6.249, 6.533, 16.446], [3.198, 12.694, 16.328], [1.646, 0.38, 16.325], [0.095, 3.458, 16.464], [1.66, 8.067, 16.426], [3.188, 4.995, 16.486], [0.12, 11.142, 16.336], [6.243, 14.23, 16.284], [4.695, 1.92, 16.459], [7.045, 8.854, 17.393], [0.871, 5.769, 17.381], [5.504, 11.936, 17.325], [3.941, 14.98, 17.349], [2.39, 2.669, 17.424], [2.421, 10.406, 17.298], [3.954, 7.318, 17.433], [0.869, 13.457, 17.21], [7.02, 1.119, 17.294], [5.484, 4.216, 17.445], [4.694, 9.582, 20.232], [-1.454, 6.517, 20.345], [3.167, 12.687, 20.226], [1.624, 0.362, 20.338], [0.085, 3.437, 20.242], [5.461, 11.895, 21.193], [-0.689, 8.848, 21.222], [3.934, -0.41, 21.294], [2.401, 2.676, 21.254], [0.864, 5.724, 21.23], [2.407, 10.374, 21.197], [3.934, 7.289, 21.299], [0.861, 13.42, 21.217], [-0.688, 1.151, 21.232], [5.469, 4.199, 21.256]]}, "structure_relaxed_in_r2scan": {"lattice_angstrom": [[7.693, 0.0, 0.0], [0.0, 15.386, 0.0], [2.025, -0.393, 37.56]], "species": ["Se", "Se", "Se", "Se", "Se", "Ti", "Ti", "Ti", "Ti", "Ti", "Ti", "Ti", "Ti", "Ti", "Ti", "Se", "Se", "Se", "Se", "Se", "Se", "Se", "Se", "Se", "Se", "Si", "Si", "Si", "Si", "Si", "Si", "Si", "Si", "Si", "Si", "Si", "Si", "Si", "Si", "Si", "Si", "Si", "Si", "Si", "Si", "Si", "Si", "Si", "Si", "Si", "Si", "Si", "Si", "Si", "Si", "Si", "Si", "Si", "Si", "Si", "Si", "Si", "Si", "Si", "Si", "Si", "Si", "Si", "Si", "Si", "Si", "Si", "Si", "Si", "Si", "Si", "Si", "Si", "Si", "Si", "Si", "Si", "Si", "Si", "Si", "Si", "Si", "Si", "Si", "Si", "Si", "Si", "Si", "Si", "Si", "Si", "Si", "Si", "Si", "Si", "Si", "Si", "Si", "Si", "Si", "Si", "Si", "Si", "Si", "Si", "Si", "Si", "Si", "Si", "Si", "Si", "Si", "Si", "Si", "Si", "Si", "Si", "Si", "Si", "Si", "Si", "Si", "Si", "Si", "Si", "Si", "Si", "Si", "Si", "Si", "Si", "Si", "Si", "Si", "Si", "Si", "Si", "Si", "Si", "Si", "Si", "Si", "Si", "Si", "Si", "Si", "Si", "Si", "Si", "Si", "Si", "Si", "Si", "Si", "Si", "Si", "Si", "Si", "Si", "Si", "Si", "Si", "Si", "Si", "Se", "Se", "Se", "Se", "Se", "Se", "Se", "Se", "Se", "Se", "Ti", "Ti", "Ti", "Ti", "Ti", "Ti", "Ti", "Ti", "Ti", "Ti", "Ti", "Ti", "Ti", "Ti", "Ti", "Ti", "Ti", "Ti", "Ti", "Ti", "Se", "Se", "Se", "Se", "Se", "Se", "Se", "Se", "Se", "Se", "Se", "Se", "Se", "Se", "Se", "Ti", "Ti", "Ti", "Ti", "Ti", "Ti", "Ti", "Ti", "Ti", "Ti"], "cartesian_positions_angstrom": [[5.78, 11.546, -17.449], [2.69, 2.303, -17.351], [1.174, 5.377, -17.335], [4.252, 14.634, -17.236], [7.302, 8.446, -17.208], [5.779, 3.849, -14.657], [1.204, 13.063, -14.733], [5.776, 11.542, -14.806], [2.656, 10.017, -14.721], [2.673, 2.306, -14.7], [1.192, 5.389, -14.689], [4.236, 6.926, -14.471], [7.318, 0.772, -14.489], [7.322, 8.497, -14.463], [4.233, 14.584, -14.481], [6.582, 6.102, -13.822], [4.978, 9.325, -13.842], [1.924, 15.375, -13.711], [0.406, 3.095, -13.646], [3.457, 12.256, -13.677], [4.974, 1.594, -13.819], [6.574, 13.759, -13.843], [1.937, 7.707, -13.7], [0.398, 10.83, -13.671], [3.459, 4.597, -13.639], [6.991, 7.889, -11.62], [4.564, 7.551, -11.618], [6.985, 0.144, -11.621], [4.556, 15.192, -11.626], [6.927, 3.886, -11.21], [3.108, 11.517, -11.187], [4.612, 3.81, -11.201], [0.746, 11.562, -11.185], [7.62, 5.957, -10.323], [3.848, 9.451, -10.306], [7.696, 13.629, -10.306], [3.92, 1.735, -10.325], [7.581, 1.906, -10.171], [7.67, 9.61, -10.146], [3.958, 5.791, -10.168], [3.875, 13.471, -10.15], [1.906, 5.781, -8.976], [1.941, 1.913, -8.978], [1.948, 9.524, -8.856], [5.72, 9.688, -8.845], [5.823, 13.393, -8.846], [1.904, 13.556, -8.857], [5.828, 5.79, -8.761], [5.713, 1.904, -8.763], [1.924, 3.846, -7.59], [1.925, 11.54, -7.556], [1.933, 7.632, -7.481], [1.914, 0.062, -7.482], [5.777, 7.746, -7.472], [5.763, 15.334, -7.473], [5.771, 11.541, -7.428], [5.77, 3.847, -7.436], [3.819, 11.55, -6.126], [3.84, -0.003, -6.119], [3.817, 3.857, -6.137], [3.854, 7.688, -6.117], [0.03, 11.529, -6.126], [-0.007, 0.005, -6.117], [0.031, 3.836, -6.137], [0.007, 7.696, -6.118], [3.846, 13.462, -4.76], [3.846, 1.923, -4.76], [3.846, 5.77, -4.76], [3.846, 9.616, -4.76], [0.0, 13.462, -4.76], [0.0, 1.923, -4.76], [0.0, 5.77, -4.76], [0.0, 9.616, -4.76], [5.77, 9.616, -3.4], [5.77, 13.462, -3.4], [5.77, 1.923, -3.4], [5.77, 5.77, -3.4], [1.923, 9.616, -3.4], [1.923, 13.462, -3.4], [1.923, 1.923, -3.4], [1.923, 5.77, -3.4], [5.77, 11.539, -2.04], [5.77, 15.386, -2.04], [5.77, 3.846, -2.04], [5.77, 7.693, -2.04], [1.923, 11.539, -2.04], [1.923, 15.386, -2.04], [1.923, 3.846, -2.04], [1.923, 7.693, -2.04], [0.0, 7.693, -0.68], [0.0, 11.539, -0.68], [0.0, 0.0, -0.68], [0.0, 3.846, -0.68], [3.846, 7.693, -0.68], [3.846, 11.539, -0.68], [3.846, 0.0, -0.68], [3.846, 3.846, -0.68], [0.0, 9.616, 0.68], [0.0, 13.462, 0.68], [0.0, 1.923, 0.68], [0.0, 5.77, 0.68], [3.846, 9.616, 0.68], [3.846, 13.462, 0.68], [3.846, 1.923, 0.68], [3.846, 5.77, 0.68], [1.923, 5.77, 2.04], [1.923, 9.616, 2.04], [1.923, 13.462, 2.04], [1.923, 1.923, 2.04], [5.77, 5.77, 2.04], [5.77, 9.616, 2.04], [5.77, 13.462, 2.04], [5.77, 1.923, 2.04], [1.923, 7.693, 3.4], [1.923, 11.539, 3.4], [1.923, 15.386, 3.4], [1.923, 3.846, 3.4], [5.77, 7.693, 3.4], [5.77, 11.539, 3.4], [5.77, 15.386, 3.4], [5.77, 3.846, 3.4], [3.846, 3.846, 4.76], [3.846, 7.693, 4.76], [3.846, 11.539, 4.76], [3.846, 0.0, 4.76], [0.0, 3.846, 4.76], [0.0, 7.693, 4.76], [0.0, 11.539, 4.76], [0.0, 0.0, 4.76], [3.829, 5.766, 6.146], [3.871, 9.608, 6.136], [3.823, 13.465, 6.097], [3.898, 1.926, 6.129], [7.681, 5.782, 6.147], [7.657, 9.604, 6.126], [7.673, 13.465, 6.106], [-0.014, 1.922, 6.119], [1.909, 9.59, 7.427], [1.941, 1.931, 7.416], [1.905, 13.528, 7.447], [5.734, 13.417, 7.449], [1.905, 5.725, 7.532], [5.749, 5.825, 7.527], [5.8, 1.924, 7.56], [5.77, 9.592, 7.577], [1.874, 11.556, 8.691], [1.9, 7.696, 8.841], [5.852, 3.918, 8.89], [5.811, 15.287, 8.837], [1.892, 3.749, 8.879], [1.918, 0.075, 8.83], [5.732, 11.55, 8.899], [5.706, 7.695, 9.025], [3.717, 11.496, 10.138], [3.874, 3.863, 10.173], [0.018, 7.563, 10.294], [3.876, 0.016, 10.191], [0.024, 15.34, 10.221], [0.032, 3.787, 10.364], [3.71, 7.823, 10.38], [0.028, 11.672, 10.161], [3.046, 13.445, 11.18], [3.062, 5.756, 11.308], [4.696, 1.938, 11.26], [0.705, 5.714, 11.654], [2.946, 9.783, 11.583], [7.063, 1.78, 11.556], [0.703, 13.493, 11.552], [0.655, 9.653, 11.088], [3.286, 12.71, 13.611], [4.872, 9.55, 13.84], [1.676, 0.45, 13.725], [6.227, 6.515, 13.856], [0.083, 3.499, 13.955], [3.227, 5.01, 13.794], [4.635, 1.988, 13.755], [6.174, 14.242, 13.641], [1.726, 8.041, 13.858], [0.116, 11.064, 13.7], [7.131, 8.792, 14.775], [0.83, 13.437, 14.356], [6.99, 1.148, 14.491], [0.873, 5.782, 14.677], [2.542, 10.426, 14.475], [5.543, 11.929, 14.66], [2.388, 2.731, 14.813], [3.931, -0.354, 14.698], [5.467, 4.227, 14.84], [3.98, 7.302, 14.826], [4.786, 9.57, 16.442], [6.267, 6.531, 16.505], [3.224, 12.7, 16.288], [1.691, 0.412, 16.349], [0.127, 3.482, 16.524], [1.675, 8.026, 16.457], [3.208, 4.995, 16.536], [0.124, 11.113, 16.323], [6.242, 14.244, 16.274], [4.714, 1.943, 16.496], [7.081, 8.845, 17.42], [0.884, 5.774, 17.435], [5.523, 11.932, 17.304], [3.964, 14.98, 17.353], [2.41, 2.668, 17.458], [2.448, 10.395, 17.2], [3.975, 7.319, 17.478], [0.883, 13.466, 17.12], [7.053, 1.123, 17.243], [5.51, 4.226, 17.48], [4.702, 9.598, 20.178], [-1.422, 6.532, 20.374], [3.196, 12.698, 20.163], [1.637, 0.369, 20.348], [0.107, 3.444, 20.227], [5.487, 11.908, 21.124], [-0.688, 8.898, 21.15], [3.955, -0.396, 21.219], [2.424, 2.683, 21.224], [0.901, 5.704, 21.187], [2.417, 10.394, 21.131], [3.951, 7.298, 21.23], [0.895, 13.404, 21.149], [-0.684, 1.188, 21.19], [5.488, 4.207, 21.23]]}}, {"contact_face": "(010)", "contact_strains_percent": [-2.5, -5.8], "area_angstrom2": 74.0, "formula": "Se37Si95Ti32", "electron_barrier_eV": 0.64, "hole_barrier_eV": 0.48, "interface_energy_J_per_m2": 1.09, "rough_electron_barriers_at_the_semiconductors_upper_and_lower_faces_from_the_field_in_its_middle_eV": [0.8, 0.48], "k_mesh": [4, 4, 1], "largest_force_eV_per_angstrom": 0.092, "relaxation_settled": true, "thickest_mixed_layer_angstrom": 2.0, "contact_atoms": 69, "contact_atoms_over_3.6_angstrom_from_the_semiconductors": 53, "structure_from_the_learned_potential": {"lattice_angstrom": [[3.846, 7.693, 0.0], [-7.693, 3.846, 0.0], [5.337, 2.166, 43.454]], "species": ["Se", "Ti", "Se", "Ti", "Ti", "Se", "Ti", "Se", "Ti", "Se", "Se", "Se", "Se", "Si", "Se", "Si", "Si", "Si", "Si", "Si", "Si", "Si", "Si", "Si", "Si", "Si", "Si", "Si", "Si", "Si", "Si", "Si", "Si", "Si", "Si", "Si", "Si", "Si", "Si", "Si", "Si", "Si", "Si", "Si", "Si", "Si", "Si", "Si", "Si", "Si", "Si", "Si", "Si", "Si", "Si", "Si", "Si", "Si", "Si", "Si", "Si", "Si", "Si", "Si", "Si", "Si", "Si", "Si", "Si", "Si", "Si", "Si", "Si", "Si", "Si", "Si", "Si", "Si", "Si", "Si", "Si", "Si", "Si", "Si", "Si", "Si", "Si", "Si", "Si", "Si", "Si", "Si", "Si", "Si", "Si", "Si", "Si", "Si", "Si", "Si", "Si", "Si", "Si", "Si", "Si", "Si", "Si", "Si", "Si", "Ti", "Se", "Se", "Se", "Se", "Ti", "Ti", "Ti", "Se", "Se", "Se", "Ti", "Se", "Ti", "Ti", "Ti", "Ti", "Ti", "Ti", "Se", "Se", "Se", "Se", "Se", "Se", "Se", "Se", "Ti", "Ti", "Ti", "Ti", "Ti", "Ti", "Ti", "Ti", "Se", "Se", "Se", "Se", "Se", "Se", "Se", "Se", "Ti", "Ti", "Ti", "Ti", "Ti", "Ti", "Ti", "Ti", "Se", "Se", "Se", "Se"], "cartesian_positions_angstrom": [[-5.322, 5.102, -15.857], [-0.641, 4.819, -15.652], [-2.396, 2.839, -15.643], [-1.717, 7.621, -15.648], [-2.612, 10.524, -15.569], [0.76, 6.956, -15.544], [-0.164, 1.682, -15.525], [-4.203, 8.345, -15.502], [-3.928, 4.169, -14.065], [-1.173, 9.482, -13.903], [0.631, 3.524, -13.777], [-2.04, 5.881, -13.722], [3.526, 7.618, -13.66], [-4.512, 6.788, -13.568], [0.139, 7.715, -11.556], [-4.5, 3.883, -11.559], [-6.951, 3.886, -11.531], [0.78, 3.873, -11.392], [-4.499, 7.695, -11.395], [-3.815, 9.672, -10.281], [0.101, 1.928, -10.239], [-0.062, 9.635, -10.236], [0.065, 5.833, -10.219], [-3.966, 5.744, -10.171], [-1.912, 1.966, -8.953], [-1.94, 5.754, -8.935], [-1.946, 9.548, -8.835], [1.978, 5.84, -8.838], [-5.789, 5.768, -8.717], [-1.911, 3.853, -7.534], [1.93, 7.762, -7.508], [-1.928, 7.64, -7.492], [1.932, 3.896, -7.455], [-5.784, 3.796, -7.453], [0.005, 7.695, -6.137], [-3.832, 3.836, -6.136], [-3.838, 7.688, -6.112], [-7.707, 3.848, -6.113], [-0.009, 3.86, -6.127], [0.0, 9.616, -4.76], [-3.846, 5.77, -4.76], [-3.846, 9.616, -4.76], [0.0, 1.923, -4.76], [0.0, 5.77, -4.76], [1.923, 5.77, -3.4], [-1.923, 1.923, -3.4], [-1.923, 5.77, -3.4], [-1.923, 9.616, -3.4], [-5.77, 5.77, -3.4], [1.923, 7.693, -2.04], [-1.923, 3.846, -2.04], [-1.923, 7.693, -2.04], [-5.77, 3.846, -2.04], [-5.77, 7.693, -2.04], [-3.846, 7.693, -0.68], [-7.693, 3.846, -0.68], [0.0, 3.846, -0.68], [0.0, 7.693, -0.68], [-3.846, 3.846, -0.68], [-3.846, 9.616, 0.68], [0.0, 1.923, 0.68], [0.0, 5.77, 0.68], [0.0, 9.616, 0.68], [-3.846, 5.77, 0.68], [-1.923, 5.77, 2.04], [-1.923, 9.616, 2.04], [-5.77, 5.77, 2.04], [1.923, 5.77, 2.04], [-1.923, 1.923, 2.04], [-1.923, 7.693, 3.4], [-5.77, 3.846, 3.4], [-5.77, 7.693, 3.4], [1.923, 7.693, 3.4], [-1.923, 3.846, 3.4], [0.0, 3.846, 4.76], [0.0, 7.693, 4.76], [-3.846, 3.846, 4.76], [-3.846, 7.693, 4.76], [-3.846, 11.539, 4.76], [0.011, 5.77, 6.116], [-0.015, 9.618, 6.125], [-3.84, 5.772, 6.129], [-3.852, 9.61, 6.132], [-0.006, 1.922, 6.119], [-1.936, 1.898, 7.477], [-5.776, 5.786, 7.48], [-1.899, 5.779, 7.482], [1.917, 5.771, 7.502], [-1.934, 9.592, 7.506], [-1.88, 3.834, 8.796], [-5.856, 3.854, 8.815], [-5.721, 7.702, 8.872], [1.851, 7.686, 8.881], [-1.878, 7.668, 8.906], [-3.865, 3.848, 10.035], [0.04, 3.814, 10.206], [3.75, 7.737, 10.227], [-3.787, 7.712, 10.264], [-0.001, 7.666, 10.381], [-3.906, 5.689, 11.482], [-3.844, 2.064, 11.556], [-3.839, 9.673, 11.615], [-0.038, 1.944, 11.647], [0.087, 5.638, 11.712], [-1.996, 5.032, 12.691], [-1.912, 10.492, 12.735], [-5.769, 5.287, 12.915], [-1.989, 2.603, 12.928], [2.082, 5.184, 12.987], [-5.064, 6.99, 14.855], [-2.668, 5.956, 14.84], [-1.569, 9.659, 14.943], [3.17, 7.886, 14.959], [0.128, 3.772, 15.046], [-2.82, 1.449, 15.194], [1.491, 5.95, 15.305], [-2.408, 7.756, 16.662], [-5.625, 5.284, 16.787], [-4.685, 8.697, 16.849], [0.146, 7.374, 16.858], [-3.014, 10.756, 16.824], [-2.811, 3.217, 16.879], [-0.572, 1.985, 16.868], [-0.99, 5.118, 16.861], [-4.896, 7.012, 18.712], [0.967, 9.071, 18.684], [-4.498, 4.008, 18.722], [1.31, 5.928, 18.618], [-2.639, 5.999, 18.646], [3.141, 7.853, 18.678], [-1.704, 9.436, 18.63], [0.192, 3.694, 18.678], [-5.698, 5.382, 20.516], [0.133, 7.336, 20.473], [-4.745, 8.895, 20.475], [-2.813, 3.179, 20.507], [-2.861, 10.803, 20.469], [-0.944, 5.098, 20.477], [-2.535, 7.747, 20.512], [-0.634, 1.97, 20.499], [-4.826, 7.094, 22.293], [0.966, 9.039, 22.317], [-4.527, 3.999, 22.314], [1.266, 5.927, 22.314], [-2.643, 5.917, 22.289], [3.148, 7.83, 22.314], [-1.702, 9.433, 22.321], [0.217, 3.679, 22.288], [-5.666, 5.38, 24.15], [0.112, 7.332, 24.096], [-4.73, 8.864, 24.138], [-2.811, 3.185, 24.112], [-2.881, 10.815, 24.166], [-0.954, 5.098, 24.072], [-2.531, 7.719, 24.112], [-0.618, 2.002, 24.081], [-4.942, 7.024, 26.024], [0.911, 9.034, 25.834], [-4.482, 3.972, 25.962], [1.366, 5.964, 25.906], [-2.677, 5.943, 25.986], [3.161, 7.959, 25.949], [-1.752, 9.433, 25.987], [0.168, 3.769, 25.928]]}, "structure_relaxed_in_r2scan": {"lattice_angstrom": [[3.846, 7.693, 0.0], [-7.693, 3.846, 0.0], [5.318, 2.192, 43.439]], "species": ["Se", "Ti", "Se", "Ti", "Ti", "Se", "Ti", "Se", "Ti", "Se", "Se", "Se", "Se", "Si", "Se", "Si", "Si", "Si", "Si", "Si", "Si", "Si", "Si", "Si", "Si", "Si", "Si", "Si", "Si", "Si", "Si", "Si", "Si", "Si", "Si", "Si", "Si", "Si", "Si", "Si", "Si", "Si", "Si", "Si", "Si", "Si", "Si", "Si", "Si", "Si", "Si", "Si", "Si", "Si", "Si", "Si", "Si", "Si", "Si", "Si", "Si", "Si", "Si", "Si", "Si", "Si", "Si", "Si", "Si", "Si", "Si", "Si", "Si", "Si", "Si", "Si", "Si", "Si", "Si", "Si", "Si", "Si", "Si", "Si", "Si", "Si", "Si", "Si", "Si", "Si", "Si", "Si", "Si", "Si", "Si", "Si", "Si", "Si", "Si", "Si", "Si", "Si", "Si", "Si", "Si", "Si", "Si", "Si", "Si", "Ti", "Se", "Se", "Se", "Se", "Ti", "Ti", "Ti", "Se", "Se", "Se", "Ti", "Se", "Ti", "Ti", "Ti", "Ti", "Ti", "Ti", "Se", "Se", "Se", "Se", "Se", "Se", "Se", "Se", "Ti", "Ti", "Ti", "Ti", "Ti", "Ti", "Ti", "Ti", "Se", "Se", "Se", "Se", "Se", "Se", "Se", "Se", "Ti", "Ti", "Ti", "Ti", "Ti", "Ti", "Ti", "Ti", "Se", "Se", "Se", "Se"], "cartesian_positions_angstrom": [[-5.335, 5.081, -15.831], [-0.604, 4.835, -15.634], [-2.393, 2.867, -15.63], [-1.724, 7.616, -15.566], [-2.559, 10.485, -15.616], [0.762, 6.958, -15.579], [-0.19, 1.696, -15.529], [-4.197, 8.314, -15.51], [-3.969, 4.135, -14.024], [-1.151, 9.462, -13.892], [0.646, 3.542, -13.755], [-2.063, 5.843, -13.685], [3.515, 7.606, -13.667], [-4.55, 6.723, -13.546], [0.174, 7.717, -11.545], [-4.512, 3.891, -11.534], [-6.96, 3.892, -11.537], [0.779, 3.895, -11.373], [-4.495, 7.694, -11.398], [-3.82, 9.674, -10.279], [0.094, 1.936, -10.236], [-0.052, 9.642, -10.221], [0.056, 5.846, -10.197], [-3.965, 5.75, -10.16], [-1.911, 1.968, -8.944], [-1.944, 5.756, -8.922], [-1.944, 9.55, -8.838], [1.974, 5.834, -8.834], [-5.791, 5.767, -8.716], [-1.909, 3.853, -7.526], [1.928, 7.76, -7.504], [-1.931, 7.644, -7.488], [1.93, 3.891, -7.455], [-5.782, 3.797, -7.458], [0.002, 7.696, -6.135], [-3.833, 3.838, -6.135], [-3.84, 7.686, -6.111], [-7.704, 3.847, -6.115], [-0.007, 3.862, -6.124], [0.0, 9.616, -4.76], [-3.846, 5.77, -4.76], [-3.846, 9.616, -4.76], [0.0, 1.923, -4.76], [0.0, 5.77, -4.76], [1.923, 5.77, -3.4], [-1.923, 1.923, -3.4], [-1.923, 5.77, -3.4], [-1.923, 9.616, -3.4], [-5.77, 5.77, -3.4], [1.923, 7.693, -2.04], [-1.923, 3.846, -2.04], [-1.923, 7.693, -2.04], [-5.77, 3.846, -2.04], [-5.77, 7.693, -2.04], [-3.846, 7.693, -0.68], [-7.693, 3.846, -0.68], [0.0, 3.846, -0.68], [0.0, 7.693, -0.68], [-3.846, 3.846, -0.68], [-3.846, 9.616, 0.68], [0.0, 1.923, 0.68], [0.0, 5.77, 0.68], [0.0, 9.616, 0.68], [-3.846, 5.77, 0.68], [-1.923, 5.77, 2.04], [-1.923, 9.616, 2.04], [-5.77, 5.77, 2.04], [1.923, 5.77, 2.04], [-1.923, 1.923, 2.04], [-1.923, 7.693, 3.4], [-5.77, 3.846, 3.4], [-5.77, 7.693, 3.4], [1.923, 7.693, 3.4], [-1.923, 3.846, 3.4], [0.0, 3.846, 4.76], [0.0, 7.693, 4.76], [-3.846, 3.846, 4.76], [-3.846, 7.693, 4.76], [-3.846, 11.539, 4.76], [0.011, 5.769, 6.116], [-0.016, 9.618, 6.126], [-3.841, 5.771, 6.13], [-3.85, 9.61, 6.133], [-0.003, 1.922, 6.118], [-1.934, 1.896, 7.471], [-5.775, 5.787, 7.483], [-1.899, 5.772, 7.48], [1.917, 5.769, 7.502], [-1.934, 9.592, 7.509], [-1.879, 3.828, 8.791], [-5.857, 3.855, 8.819], [-5.72, 7.703, 8.876], [1.852, 7.688, 8.876], [-1.875, 7.661, 8.901], [-3.862, 3.841, 10.022], [0.034, 3.817, 10.204], [3.746, 7.733, 10.229], [-3.778, 7.71, 10.261], [-0.001, 7.667, 10.378], [-3.899, 5.679, 11.464], [-3.846, 2.062, 11.546], [-3.828, 9.668, 11.613], [-0.039, 1.948, 11.634], [0.09, 5.645, 11.713], [-1.996, 5.018, 12.689], [-1.91, 10.515, 12.724], [-5.763, 5.309, 12.891], [-1.981, 2.59, 12.91], [2.085, 5.105, 12.948], [-5.053, 7.036, 14.767], [-2.68, 6.017, 14.814], [-1.588, 9.687, 14.946], [3.143, 7.901, 14.921], [0.142, 3.781, 15.069], [-2.853, 1.478, 15.158], [1.489, 5.938, 15.259], [-2.434, 7.73, 16.702], [-5.609, 5.301, 16.759], [-4.676, 8.729, 16.817], [0.133, 7.362, 16.802], [-2.999, 10.822, 16.821], [-2.794, 3.215, 16.857], [-0.588, 1.974, 16.841], [-0.96, 5.105, 16.897], [-4.838, 7.042, 18.658], [0.958, 9.064, 18.651], [-4.51, 4.021, 18.682], [1.291, 5.922, 18.571], [-2.612, 5.997, 18.641], [3.137, 7.877, 18.659], [-1.722, 9.46, 18.602], [0.219, 3.68, 18.664], [-5.646, 5.388, 20.504], [0.138, 7.325, 20.441], [-4.753, 8.892, 20.454], [-2.821, 3.155, 20.48], [-2.848, 10.827, 20.457], [-0.928, 5.089, 20.469], [-2.551, 7.747, 20.495], [-0.63, 1.975, 20.487], [-4.809, 7.12, 22.305], [0.973, 9.035, 22.291], [-4.512, 4.006, 22.326], [1.254, 5.927, 22.297], [-2.618, 5.959, 22.309], [3.164, 7.845, 22.306], [-1.721, 9.449, 22.32], [0.196, 3.686, 22.299], [-5.642, 5.4, 24.156], [0.112, 7.32, 24.094], [-4.741, 8.895, 24.145], [-2.816, 3.16, 24.12], [-2.835, 10.837, 24.183], [-0.942, 5.096, 24.112], [-2.565, 7.735, 24.169], [-0.634, 1.972, 24.104], [-4.862, 7.097, 26.019], [0.928, 9.008, 25.814], [-4.486, 3.971, 25.956], [1.286, 5.937, 25.906], [-2.666, 5.935, 25.992], [3.153, 7.935, 25.974], [-1.749, 9.452, 26.023], [0.178, 3.722, 25.934]]}}], "notes_on_the_results": {"notes": ["in 1 of its 2 cells the two crystals have mixed, so the interface isn't abrupt: the barrier there is that of the mixed layer found, and not of the contact's own crystal and face, and the interface energy includes the heat of that reaction, as far as this thin cell and short search let it go", "the search could add or remove atoms at the chemical potentials given, as if from a reservoir, and the interface energy includes what that gained; had the two crystals been their only source, with pure elements left over, the same cells would give 1.54 J/m², or less if those elements reacted in turn", "in cell 1 the thin contact has sheared, changed its structure or lost its order, as most atoms in its middle have left its crystal's sites, and the interface energy includes what that gained"]}, "run_times": ["structure search with the learned potential PET-MAD, 3 runs (164 to 224 atoms): 660 to 881 s each on 16 vCPUs (AMD EPYC, Intel Xeon).", "r²SCAN relaxation in our DFT code, 2 runs (164 to 224 atoms): 134 to 267 s each on 16 vCPUs (AMD EPYC).", "r²SCAN single point in our DFT code (224 atoms): 474 s on 60 vCPUs (AMD EPYC).", "r²SCAN single point in our DFT code (164 atoms): 331 s on 16 vCPUs (Intel Xeon).", "structure search with the learned potential PET-MAD (236 atoms): 1,242 s on 16 vCPUs (Intel Xeon)."]}